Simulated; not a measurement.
{"fragment": "NH2", "formula": "H2N", "covered_by": "(CH3)3CN*, 5 in the cell, or 2.9 a nm²", "face": "Mo(110)", "about": "Part of a network of reactions for the thermal atomic layer deposition of Mo on itself. The slab was cut from the crystal at rev-vdW-DF2's lattice (a = 3.149 Å), and is 6.7 Å thick, with its lowest 50% of atoms held. In rev-vdW-DF2's tests of this slab with Cl, CO and an adatom, a finer k-mesh than the energies' moved an energy of adsorption by up to 0.03 eV (1.5%), a wider cell (where the site was the same) by 0.02 eV (0.8%), and more held layers by 0.02 eV (0.9%), where the percentages are of those energies' mean size. ", "method": "Plane-wave PAW DFT in our DFT code. rev-vdW-DF2 made the structures and vibrations, from starts that learned potentials proposed, and r²SCAN+rVV10, optB88-vdW and RPBE are single points on those structures. optB88-vdW is close kin to rev-vdW-DF2, so their agreement shows little. RPBE has no dispersion, so it binds large fragments too weakly, to the slab and to each other. A star marks what is adsorbed. Energies are electronic, with no zero-point energy unless they say so. PET-MAD ran with D3 dispersion. The slab is Mo100, with its lowest 50 atoms held, in a cell of 1.75 nm² by 25 Å, with a dipole correction. Its k-mesh is 2×2 shifted for structures and 3×3 for energies, which are extrapolated from a Gaussian smearing of 0.2 eV. Each energy had a search for lower electronic states. rev-vdW-DF2's also tested for a magnet, and the other methods have spin only where it found one. In a bond or a structure the slab's atoms are marked (s) and the layer's (l), and z is from the slab's highest atom under the layer alone. Atoms count as bonded within 1.22 times the sum of their covalent radii plus 0.1 Å, and hollows of different stacking aren't told apart. Wavenumbers are with the slab held still, so by the reduced mass the stretch of a bond to one of its atoms is too low, by up to about half where that atom is much the lighter. The layer is held still too, so the stretch of a heavy atom's bond to one of its light atoms can be several times too low. The layer's copies are spectators, and whatever the equation names is added to them. Every structure has that same count, which stay whole on the slab but are arranged anew, and its energy is taken against the layer alone, as its own search arranged it, which needn't be the lowest way. What is added can squeeze the spectators into the rest of a small cell, which can cost more than on a wide face at this coverage. Only a metal atom that is added, bare or in a complex, may bond to spectators, and not if one of its ligands is their like. Any other bond to one counts as another species, and so as another step. Whether such a layer would form, or last at a process's temperature, isn't tested here.", "the_layer_alone_in_rev-vdW-DF2": {"copies_by_their_bonds": {"N to 3 Mo": 5}}, "known_errors": ["Against 9 binding energies of H, O and small molecules on Ru, Rh and Ir, derived from measurements, the mean absolute error was 0.33 eV (29% of the mean size) in rev-vdW-DF2, 0.49 (43%) in r²SCAN+rVV10, 0.33 (29%) in optB88-vdW and 0.29 (25%) in RPBE. In rev-vdW-DF2, all of them were too strong. RPBE's error is mostly that of NH₃ and two alkanes, which it binds too weakly or not at all. In rev-vdW-DF2, 7 differences between them of over 0.2 eV (0.61 on average) were 25% off, and 100% had the right sign. So rev-vdW-DF2 missed our pass mark (0.2 eV and 25%, with differences under 50% off and 85% right in sign). Trends between faces are barely tested. No measured case had a halogen, a precursor or a large ligand, or was on Mo or a compound.", "That check is of clean faces. Among spectators only two values were checked, water's binding among O on Ru and CO's barrier to burning among O on Rh (with 0.44 of a layer, against the measured 0.5), and the mean absolute error was 0.18 eV (20% of the mean size) in rev-vdW-DF2, 0.33 (37%) in r²SCAN+rVV10, 0.18 (21%) in optB88-vdW and 0.27 (30%) in RPBE. These are too few for a pass.", "A lower arrangement may exist. A fragment that is no step's reactant has seldom had such a start.", "Of 161 random states and tops on covered faces, a search twice as long from another seed found one lower by over 0.1 eV for 29 (18%), by 1.12 eV at most, and only a higher one for 25. It found one for 1 of the 2 that had none.", "In 14 random cases with no spin in the narrower cells, VASP's r²SCAN+rVV10 gave the saddles' heights over their two ends within 0.008 eV of this program's on average (1.0% of their mean size), and 0.04 eV at worst."], "search": "The learned potential PET-MAD relaxed 56 starts, and then 32 changes to the lowest. Some were set aside, as a spectator broke up (6 starts); it bonded to a spectator (1 start). Another learned potential relaxed the lowest again. DFT relaxed 4 of the proposed structures.", "reaction": "NH3(g) → NH2* + 0.5 H2(g)", "its_energy_eV": {"covered": {"rev-vdW-DF2": -1.05, "r²SCAN+rVV10": -1.06, "optB88-vdW": -1.1, "RPBE": -0.39, "range": "0.71 eV, 79% of their mean size (0.05 eV without RPBE)", "signs": "agree"}, "clean": {"rev-vdW-DF2": -1.24, "r²SCAN+rVV10": -1.3, "optB88-vdW": -1.27, "RPBE": -0.73}}, "rise_from_the_clean_face_eV": {"rev-vdW-DF2": 0.19, "r²SCAN+rVV10": 0.24, "optB88-vdW": 0.16, "RPBE": 0.34, "range": "0.18 eV, 77% of their mean size (0.08 eV without RPBE)", "signs": "agree"}, "in_rev-vdW-DF2": {"bonded": "N to 2 Mo", "bonded_on_the_clean_face": "N to 2 Mo", "bonds_to_the_slab_Å": {"N1–Mo(s)": [2.17, 2.18]}, "own_bonds_Å": {"N1–H2": 1.02, "N1–H3": 1.02}, "bader_charge_e": -0.53, "bader_charges_e": {"N1": -1.21, "H2": 0.35, "H3": 0.34}, "work_function_eV": {"the_layer_alone": 3.5, "with_it": 3.41}, "wavenumbers_cm-1": "189 303 471 576 613 658 1486 3345 3420", "to_the_nearest_spectators_Å": ["H2–H(l) 1.93", "H3–H(l) 1.95", "H2–H(l) 2.79"], "structure_Å": "N1 0.00 0.00 1.66; H2 0.05 -0.81 2.29; H3 -0.02 0.84 2.25; Mo(s) -1.39 -0.01 -0.02; Mo(s) 1.34 -0.15 -0.03; H(l) -0.25 -2.54 3.09; H(l) -0.65 2.42 3.19; H(l) 2.67 -1.54 2.91"}, "notes": ["Some of the clean face's values are from a cell of another width."], "run_times": ["a search for a fragment's layers with the learned potential PET-MAD (226 atoms): 4,236 s on 16 vCPUs (AMD EPYC).", "anneals by molecular dynamics, and relaxations with a learned potential, and not DFT (170 atoms): 142 s on one shared H100.", "relaxations with a learned potential, and not DFT, 2 runs (170 to 173 atoms): 2 s each on one shared H100.", "rev-vdW-DF2 relaxation of a slab in our DFT code, 8 runs (170 to 173 atoms): 277 to 563 s each on 16 vCPUs (AMD EPYC, Intel Xeon).", "a run of our DFT code that needed more memory, 2 runs (170 to 173 atoms): 297 to 335 s each on 16 vCPUs (AMD EPYC).", "rev-vdW-DF2 single point on a slab in our DFT code, with a search for lower electronic states, 2 runs (170 to 173 atoms): 303 to 887 s each on 32 vCPUs (AMD EPYC, Intel Xeon).", "a search for a fragment's poses with the learned potential PET-MAD (103 atoms): 84 s on 16 vCPUs (AMD EPYC).", "a search for a fragment's poses among spectators with the learned potential PET-MAD (173 atoms): 745 s on 16 vCPUs (Intel Xeon).", "r²SCAN+rVV10 single point on a slab in our DFT code, with a search for lower electronic states, 2 runs (170 to 173 atoms): 268 to 345 s each on 16 vCPUs (AMD EPYC).", "optB88-vdW single point on a slab in our DFT code, with a search for lower electronic states, 2 runs (170 to 173 atoms): 108 to 170 s each on 16 vCPUs (AMD EPYC, Intel Xeon).", "RPBE single point on a slab in our DFT code, with a search for lower electronic states, 2 runs (170 to 173 atoms): 95 to 196 s each on 16 vCPUs (AMD EPYC, Intel Xeon).", "rev-vdW-DF2 single point on a slab in our DFT code, with a search for lower electronic states (170 atoms): 82 s on 16 vCPUs (AMD EPYC).", "rev-vdW-DF2 force constants of an adsorbate by finite differences in our DFT code (173 atoms): 638 s on 16 vCPUs (AMD EPYC)."]}